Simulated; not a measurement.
{"formula": "RbSr(CO3)F", "space_group": "P-6m2", "property": "Bader charges", "method": {"name": "r²SCAN, with Bader's analysis of the density", "program": "our DFT code", "known_error": "In our tests on over 100 crystals, our DFT code's and VASP's mean charges of an element differed by 0.01 e in the median, and by about 0.3 e at most, in perchlorates, where our DFT code's match a calculation with all the electrons."}, "notes": ["A Bader charge is not an oxidation state: in a salt it's usually smaller, and in an alloy it also counts how the atoms share the space.", "Our own script averages the atoms' charges, and gives any maximum of the density on a bond between two like atoms of a non-metal or metalloid to those atoms.", "The remaining notes are on the crystal's structure and ground state.", "The gap in r²SCAN is typically 20 to 30% too narrow, by our tests."], "values": {"mean_charges_e": {"Rb": 0.89, "Sr": 1.68, "C": 2.33, "O": -1.34, "F": -0.86}, "mean_basin_volumes_Å3": {"Rb": 25.4, "Sr": 16.6, "C": 3.5, "O": 16.1, "F": 18.6}}, "structure": {"cell": {"a": 5.291, "c": 4.794}, "sites": [["Rb", "1a", 0, 0, 0], ["Sr", "1d", "1/3", "2/3", 0.5], ["C", "1f", "2/3", "1/3", 0.5], ["O", "3k", 0.8073, 0.1927, 0.5], ["F", "1c", "1/3", "2/3", 0]], "relaxed_in": "r²SCAN", "starting_structure": "a measured one from the Crystallography Open Database"}, "ground_state": {"method": "r²SCAN", "program": "our DFT code", "energy_above_hull_meV_per_atom": 0, "magnetic_order": "none"}, "notes_on_the_results": {"notes": ["The basins leave out 3% of the cell, where the density is under 0.001 electrons per bohr³."]}, "run_times": {"this_property": ["Our DFT code, r²SCAN single point with Bader charges (7 atoms, 392 k-points): 11 s on 4 vCPUs (AMD EPYC)."]}}